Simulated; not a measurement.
{"formula": "Mn2S3", "space_group": "R-3", "property": "surface energy and work function", "of": {"face": "(1 1 -2 6)", "termination": "3 S, with 4 Mn at 0.24 Å beneath it as cut"}, "method": {"name": "r²SCAN on a slab", "program": "dft", "known_error": "In our r²SCAN tests on four faces of Fe and Ni, work functions were 0.25 to 1.0 eV too low, and Fe's mean surface energy matched measurement; other magnets' are untested."}, "notes": ["The slab was started in the crystal's magnetic order, and no other was tried at the face.", "The surface stress is rough: in our test on one face of a metal, it went from 0.8 to 1.9 N/m with the mesh and the thickness.", "The moments are sizes, for each element's outermost atoms, however deep those lie. Each is within a sphere whose radius is about 0.4 of its atom's shortest bond, so a change in that bond at the face changes the value by that alone.", "The cut breaks 11.5 Mn–S (2.36 to 2.52 Å) and 2.3 Mn–Mn (3.01 Å) bonds per nm², for the two new faces together.", "The slab is bare and stoichiometric. A learned potential (PET-OMat) chose its cut and starting positions, from which r²SCAN relaxed it. A reconstruction may have been missed, and no other thickness was tried.", "The remaining notes are on the crystal's structure and ground state.", "Without a U, r²SCAN can turn an insulating sulfide or selenide with moments into a metal, as r²SCAN did GaV₄S₈ in our tests, though most such metals had no gap in HSE06 either.", "r²SCAN can give a metal moments that are too large, or that the real one lacks, and can choose the wrong order.", "r²SCAN's large moments on Mn made several metals' volumes over 5% too large in our tests."], "caution": "Some of these results are doubtful; see the notes after them.", "values": {"surface_energy_J_per_m2": 0.37, "work_function_eV": 5.42, "tensile_surface_stress_averaged_over_directions_N_per_m": 1.4, "outer_atoms_move_out_from_slab_middle_A": {"S": -0.04}, "moment_within_spheres_of_topmost_atoms_μB": {"Mn": {"least": 3.52, "greatest": 4.14}}, "their_moment_within_spheres_in_the_crystal_μB": {"Mn": {"least": 3.23, "greatest": 4.05}}}, "structure": {"cell": {"a": 6.017, "c": 17.621}, "sites": [["Mn", "3a", 0, 0, 0], ["Mn", "3b", 0, 0, 0.5], ["Mn", "6c", 0, 0, 0.1708], ["S", "18f", 0.0167, 0.3432, 0.7573]], "relaxed_in": "r²SCAN", "starting_structure": "a calculated one from the Alexandria database", "slab": {"atoms": 60, "thickness_A": 12.7, "surface_cell": {"a": 8.99, "b": 10.47, "gamma": 112.2}}}, "ground_state": {"method": "r²SCAN", "program": "dft", "energy_above_hull_meV_per_atom": 39, "magnetic_order": "antiferromagnetic"}, "notes_on_the_results": {"notes": ["The atoms of so soft a crystal can stay where the learned potential left them, with forces under the limit, so the outer atoms' moves are unsure.", "The remaining notes are on the crystal's structure and ground state.", "In its magnetic order, a distortion strains the crystal by up to 1.2% and shifts atoms by up to 0.04 Å, which is averaged out in the structure that is given."]}, "run_times": {"this_property": ["The learned potential PET-OMat, first guess at the structure, which DFT may not use (20 atoms): 11 s on 4 vCPUs (AMD EPYC).", "The learned potential PET-OMat, screening and relaxations of candidate slabs, 4 runs: from 56 s (at most 96 atoms, 1 face) to 5.3 min (at most 96 atoms, 12 faces) on 16 vCPUs (AMD EPYC), summing to 9.0 min.", "r²SCAN relaxation in a fixed cell, 4 runs (spin-polarised, cell with vacuum): from 50 s (40 atoms, 28 k-points, 5 steps) to 7.5 min (60 atoms, 20 k-points, 6 steps) on 16 vCPUs, summing to 22 min.", "r²SCAN single point, 7 runs (spin-polarised): from 58 s (20 atoms, 720 k-points) to 5.6 min (60 atoms, 40 k-points, cell with vacuum) on 16 vCPUs, summing to 19 min.", "Together these used 13 vCPU-hours.", "These runs were for 4 cuts of its faces together."]}}